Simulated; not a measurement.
{"formula": "CeRhPO", "space_group": "P4/nmm", "property": "magnetic ground state among collinear orders", "method": {"name": "r²SCAN", "program": "dft", "known_error": "On compounds of Ce, Yb and the actinides in our tests, it told rightly whether a magnet has a net moment or is an antiferromagnet in 29 of 41, and gave moments to 30 of 43 that have no magnetic order. Its competing phases and elements may have used any of our builds. Put on one zero, their energies agreed within 0.13 meV per atom in nine of ten, but about one magnetic run in fifty ended in another state."}, "notes": ["The moments are spins alone, and a site's is that within a sphere whose radius is about 0.4 of its atom's shortest bond.", "r²SCAN leaves the 4f electron of trivalent Ce at the Fermi level, which can make an insulator a metal. A partly filled 4f shell has several states in r²SCAN, and a calculation can end in one that is up to 0.1 eV per atom above the lowest.", "The moment on Ce is the spin alone, without the orbital moment, which opposes the spin and is usually larger."], "caution": "Some of these results are doubtful; see the notes after them.", "structure": {"origin_choice": 2, "cell": {"a": 3.928, "c": 8.331}, "sites": [["Ce", "2c", 0.25, 0.25, 0.3501], ["Rh", "2a", 0.75, 0.25, 0], ["P", "2c", 0.25, 0.25, 0.845], ["O", "2b", 0.75, 0.25, 0.5]], "relaxed_in": "r²SCAN", "starting_structure": "a calculated one, made by putting other elements into a structure from the Materials Project or the Crystallography Open Database and relaxing it with the learned potential PET-OMat"}, "values": {"magnetic_order": "antiferromagnetic", "kind_of_order_is_decided_in_this_method": true, "net_moment_μB_per_formula_unit": 0.0, "site_moments_μB": {"Ce": [0.57, -0.57]}, "list_of_orders": [{"order": "the ground state's order (spins opposed in none of the Ce–Ce pairs at 3.74 Å, none at 3.91 Å and all at 6.40 Å)", "energy_meV_per_magnetic_atom": -30}, {"order": "spins opposed in all of the Ce–Ce pairs at 3.74 Å, none at 3.91 Å and all at 6.40 Å", "energy_meV_per_magnetic_atom": -25}, {"order": "spins opposed in 1/4 of the Ce–Ce pairs at 3.74 Å, half at 3.91 Å and 3/4 at 6.40 Å", "energy_meV_per_magnetic_atom": -22}, {"order": "spins opposed in half of the Ce–Ce pairs at 3.74 Å, all at 3.91 Å and half at 6.40 Å", "energy_meV_per_magnetic_atom": -17.2}, {"order": "no moments", "energy_meV_per_magnetic_atom": 0}]}, "ground_state": {"method": "r²SCAN", "program": "dft", "energy_above_hull_meV_per_atom": 0}, "notes_on_the_results": {"notes": ["By their coarse meshes of k-points, the list's energies can be several meV off.", "Spins are parallel out to 5.55 Å, and opposed in all of the Ce–Ce pairs at 6.46 Å and in none at 6.69 Å. The spins form (001) layers 2.5 to 5.8 Å apart, two up and two down. Only some starts reach its moments, and DFT often gives such a metal moments that the real one lacks, so this one's may not be real.", "This is the lowest state found from ten collinear starts. The list's distances and energies, per Ce, are from rougher runs with fewer k-points, on the structure relaxed from parallel spins. With the two compared states relaxed and with the full k-points, this state lies 36 meV per Ce below the state without moments. The list leaves out further states, from −12.8 up."]}}